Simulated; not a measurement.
{"formula": "Y3Cu4P4O2", "space_group": "I4/mmm", "property": "optical response and colour of a metal", "method": {"name": "r²SCAN", "program": "dft", "known_error": "In our tests on 21 metals, its reflectance near 633 nm missed the measured one by 4 percentage points in the median, but by 19 to 28 in copper, TiN and AuAl₂, and in an earlier test by 38 in VN."}, "notes": ["The spectrum is that of independent particles, without local fields or spin–orbit coupling. The free electrons' damping isn't calculated, but taken as 0.1 eV. The transitions between bands are smeared by 0.1 eV, and their lifetimes, which would smooth peaks and dips, are left out.", "A reflectance is a flat surface's at normal incidence, and the colour is that of its mirror reflection in daylight. They and ε are means over polarisations. The film is free-standing and has that mean ε, and the sunlight is AM1.5G. The sphere is far smaller than the wavelength, and a value for a range is a mean over photon energy.", "r²SCAN puts the filled d bands of Cu too high, so any transitions from them begin too low, in a true metal by some tenths of an eV.", "The lowest plasmon is taken as the first energy at which ε₁ rises through zero with an ε₂ under 2, or under 5 if that zero is sharp. The strongest peak of energy loss can lie far higher."], "structure": {"cell": {"a": 3.872, "c": 26.388}, "sites": [["Y", "2a", 0, 0, 0], ["Y", "4e", 0, 0, 0.292], ["Cu", "8g", 0, 0.5, 0.095], ["P", "4e", 0, 0, 0.144], ["P", "4e", 0, 0, 0.4578], ["O", "4d", 0, 0.5, 0.25]], "relaxed_in": "r²SCAN", "starting_structure": "a guess, made by putting other elements into another crystal's structure, and relaxing or resizing it with learned potentials"}, "values": {"unscreened_plasma_energy_of_free_electrons_eV": 2.88, "least_unscreened_plasma_energy_over_polarisations_eV": 0.66, "polarisation_of_plasmon_and_onset": "across c", "lowest_plasmon_eV": 1.2, "interband_onset_eV": null, "width_of_clear_window_above_plasmon_eV": 0.0, "reflectance_percent": {"450 nm": 47, "550 nm": 39, "633 nm": 35, "650 nm": 35}, "permittivity_at_633_nm": {"ε1": 12, "ε2": 8.0}, "interband_ε2": {"0.5 eV": 9.8, "0.75 eV": 20, "1 eV": 9.7, "1.25 eV": 6.1, "1.5 eV": 4.7, "2 eV": 7.9, "3 eV": 11, "5 eV": 8.9}, "colour_CIELAB": {"L*": 69, "a*": -2, "b*": -8, "C*": 8}, "sunlight_absorbed_by_an_opaque_piece_percent": 59, "daylight_through_a_10_nm_film_percent": 35, "width_of_hyperbolic_range_eV": 0.25, "absorption_of_a_small_sphere_in_water_um2_per_um3": {"400 to 700 nm": 10, "700 to 1350 nm": 8.5}, "mean_interband_ε2_from_800_to_2500_nm": 10}, "ground_state": {"method": "r²SCAN", "program": "dft", "energy_above_hull_meV_per_atom": 18, "magnetic_order": "none"}, "notes_on_the_results": {"notes": ["The free electrons' plasma energy is 2.88 eV (3.5 across c and 0.7 along c). The plasmon is given for light polarised across c, where the crystal conducts best. With the transitions between bands, the lowest plasmon lies at 1.20 eV, where that polarisation's ε₁ rises through zero and ε₂, with the free electrons' part, is 2.4. With such a loss a zero counts only if its width is under a fifth of its energy, and this one's width is 0.15 eV, which depends on the assumed damping. By axis, the lowest plasmons are: 1.20 eV across c and none under 8 eV (a zero at 3.19 eV is too damped) along c.", "Up to 8 eV, the mean ε₂ of the transitions between bands has local peaks of 20 at 0.8 eV, 21 at 2.6 eV and 14 at 3.5 eV. For light polarised across c, the ε₂ of the transitions between bands is already over 1 at 0.3 eV, the lowest energy that is looked at, so no onset is given. It is over 1 at the plasmon, so no clear window, in which it would stay under 1, opens there.", "At 633 nm, by axis, ε is 11 + 4.8i across c and 12 + 14i along c. Depending on the polarisation, it reflects 32% across c and 43% along c, a contrast of 12 points by the unrounded values.", "Between 0.5 and 5 eV, a small sphere of it in water absorbs with its most prominent peak at 1.12 eV, where its cross-section for each volume is 27 μm² per μm³ and ε is −3.0 + 3.0i for the polarisation that absorbs most. By 5 eV that cross-section has risen further, to 49. The sphere's plasmon needs ε₁ near −3.5 and a small ε₂.", "From 0.3 eV, the lowest energy that is looked at, to 0.55 eV the crystal is hyperbolic: ε₁ is negative for one polarisation and positive for another, and in both larger in size than ε₂. The loss matters least at 0.33 eV, where ε is −89 + 42i across c and 27 + 13i along c. Its upper end is set by the negative ε₁, and just beyond it ε is −17 + 18i across c."]}, "run_times": {"this_property": ["r²SCAN single point with independent-particle optics (13 atoms, 288 k-points, 147 bands, k·p interpolation between the k-points): 2.9 min on 4 vCPUs (AMD EPYC)."]}}